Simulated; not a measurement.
{"material": "amorphous Zr₃₈Hf₃₇Ti₂₅ oxide", "family": "amorphous high-κ oxides", "design": {"base": "Ti", "second": "Hf", "second_percent": 37, "third": "Zr", "third_percent": 38, "fourth": null, "fourth_percent": 0, "nitrogen": 0}, "nominal_atomic_percent": {"Hf": 12.33, "O": 66.67, "Ti": 8.33, "Zr": 12.67}, "method": "One cell of this glass, which learned potentials quenched from the melt and DFT then relaxed. One cell's values scatter about the glass's. Springs kept the hot anions from pairing. So fast a quench leaves more disorder than a real glass has, and the composition may really crystallise or unmix. VASP then calculated the cells in r²SCAN+rVV10 at one k-point, without spin. A cell counts as relaxed if no force is over 0.15 eV/Å. A learned potential proposes how the ions follow a strain or a field, and directions in which it slides are pinned. That can leave one cell's modulus a fifth too high. The moduli are Voigt's averages, an upper bound. Neighbours are counted within 1.32 times the cation's usual distance to its three nearest anions, and their means are over the cations. The mean bond length averages each kind of bond's median. The formation energy is from the elements' crystals and molecules, whose runs had their own cutoff and k-meshes, with no correction. The electrons' responses are plain r²SCAN's. The spectrum is of independent electrons on a finer mesh, with the empty bands raised by HSE06's shift. Tauc's line is fitted where α is 30,000 to 200,000 per cm, and no gap is given where it ends well below the cells' lowest transitions. The index is at 633 nm, from ε∞ in a finite field, with that spectrum's dispersion.", "check_against_measurements": {"summary": "Against measurements on dense films and bulk glasses of oxides and oxynitrides, this method's mean error, and its root-mean-square error in a change, were: density 1% low and 5% (45 cases); Young's modulus 18% low and 21% (29 cases); index 1% high and 3% (34 cases); dielectric constant κ 3% low and 37% (76 cases); Tauc gap 13% low and 23% (31 cases, and 1 with no value). Over amorphous materials of all sorts, they were 1% high and 2% for 50 bond lengths, and 1% high and 13% for 53 coordination numbers. No formation energy or thermal conductivity was compared.", "properties": {"density": {"bar": "met", "least_change_taken_as_resolved": "12%"}, "Young's modulus": {"bar": "missed, with an error in a change of 21% (23% among films), against a bar of 11% and 64% for predicting no change", "least_change_taken_as_resolved": "26%"}, "refractive index": {"bar": "missed, with an error in a change of 4.1% among films, against a bar of 3.5% and 19% for predicting no change", "least_change_taken_as_resolved": "7%"}, "dielectric constant κ": {"bar": "missed, with an error in a change of 37% (45% among films), against a bar of 15% and 90% for predicting no change", "least_change_taken_as_resolved": "57%"}, "Tauc gap": {"bar": "missed, with an error in a change of 23%, against a bar of 9% and 39% for predicting no change", "least_change_taken_as_resolved": "26%"}, "mean bond length": {"bar": "missed, with an error in a change of 2.7% among films, against a bar of 2% and 22% for predicting no change", "least_change_taken_as_resolved": "4%"}, "mean coordination number": {"bar": "missed, with an error in a change of 13% (15% among films), against a bar of 10% and 69% for predicting no change", "least_change_taken_as_resolved": "17%"}}}, "known_limit": "In the comparison with measurements, five of nine films with much La or Zr had a calculated κ of 1.6 to 1.8 times the measured one, though two of LaLuO₃ had a third too little. So a rise in κ that comes from adding either may not be real.", "atoms_in_the_cell": {"Hf": 12, "O": 66, "Ti": 8, "Zr": 13}, "density_g_per_cm3": 6.494, "youngs_modulus_gpa": 129.334, "mean_coordination": 6.121, "mean_bond_length_angstrom": 2.069, "formation_energy_ev_per_atom": -3.601, "static_dielectric_constant": 21.495, "refractive_index": 2.175, "tauc_gap_ev": 4.52, "bulk_modulus_gpa": 108.054, "shear_modulus_gpa": 49.724, "electronic_dielectric_constant": 4.556, "hse06_gap_between_levels_at_gamma_ev": 4.269, "failures": [], "structure_from_the_learned_potential": {"cubic_cell_side_angstrom": 10.702, "positions_angstrom": {"Hf": [[1.711, 6.942, 6.042], [9.313, 5.77, 7.982], [3.171, 4.229, 6.869], [4.09, 4.612, 3.382], [6.753, 5.461, 0.143], [1.441, 6.16, 2.2], [3.226, 1.37, 3.57], [1.409, 5.922, 9.573], [6.462, 10.634, 3.726], [9.744, 3.841, 0.185], [3.539, 8.365, 3.721], [9.439, 6.647, 4.587]], "O": [[8.0, 5.361, 3.94], [6.139, 1.395, 8.634], [2.626, 0.013, 10.125], [2.852, 7.976, 9.324], [3.684, 7.754, 5.719], [8.273, 4.618, 1.434], [1.362, 1.801, 4.039], [2.11, 4.285, 2.8], [8.6, 8.113, 0.337], [3.64, 3.13, 4.871], [5.01, 0.908, 4.836], [4.623, 2.782, 7.139], [9.757, 8.518, 5.534], [1.461, 7.772, 4.149], [8.409, 4.941, 9.7], [7.078, 2.298, 6.422], [6.054, 3.564, 4.048], [8.652, 7.783, 3.039], [2.691, 10.148, 4.236], [5.495, 4.791, 1.676], [5.638, 8.679, 3.813], [7.728, 1.517, 3.897], [2.203, 5.885, 7.721], [4.811, 0.256, 2.426], [0.414, 5.184, 0.667], [3.495, 8.833, 1.583], [2.108, 1.012, 7.775], [3.409, 6.55, 2.788], [6.882, 2.109, 1.568], [5.342, 9.406, 10.482], [10.309, 10.014, 3.31], [0.471, 7.91, 1.575], [7.569, 10.16, 2.003], [7.462, 7.266, 5.424], [9.962, 10.494, 0.743], [10.698, 5.488, 3.527], [0.053, 4.418, 8.9], [2.23, 0.657, 1.712], [5.609, 6.635, 9.727], [8.479, 2.224, 10.077], [9.568, 3.12, 4.586], [6.205, 8.684, 7.179], [8.386, 10.103, 7.815], [7.773, 4.781, 7.277], [6.256, 7.329, 1.386], [0.536, 2.113, 10.255], [4.793, 5.395, 7.13], [2.472, 5.288, 5.146], [7.705, 10.241, 10.151], [4.107, 2.787, 2.326], [0.438, 10.081, 9.251], [4.473, 1.58, 0.006], [1.421, 8.882, 6.69], [9.318, 2.412, 7.6], [6.034, 3.748, 10.028], [5.295, 6.023, 4.426], [10.582, 0.601, 6.101], [1.217, 3.416, 6.417], [10.67, 7.189, 9.198], [10.478, 6.039, 6.272], [2.731, 6.062, 0.396], [9.474, 2.365, 1.724], [8.53, 7.622, 8.021], [7.663, 10.265, 5.334], [4.242, 10.383, 8.104], [2.618, 3.355, 8.693]], "Ti": [[8.417, 1.163, 0.831], [7.019, 9.001, 0.718], [8.133, 8.829, 6.426], [5.513, 2.543, 5.46], [9.792, 8.904, 1.989], [5.366, 2.883, 0.96], [0.957, 0.514, 0.202], [3.783, 10.58, 0.961]], "Zr": [[9.425, 9.006, 9.324], [4.141, 7.476, 0.058], [7.435, 3.079, 8.356], [0.916, 3.701, 4.414], [3.919, 1.68, 8.699], [0.653, 2.415, 8.026], [8.022, 3.447, 3.161], [0.707, 9.936, 4.929], [6.244, 10.142, 8.601], [8.84, 1.472, 5.701], [5.471, 6.956, 6.294], [6.726, 6.876, 3.342], [2.303, 9.661, 8.31]]}}, "structure_relaxed_by_dft": {"cubic_cell_side_angstrom": 10.682, "positions_angstrom": {"Hf": [[1.718, 6.924, 6.033], [9.304, 5.755, 7.952], [3.157, 4.207, 6.847], [4.08, 4.611, 3.377], [6.754, 5.467, 0.139], [1.429, 6.128, 2.187], [3.221, 1.365, 3.564], [1.409, 5.922, 9.554], [6.447, 10.613, 3.724], [9.726, 3.837, 0.169], [3.538, 8.329, 3.736], [9.419, 6.642, 4.571]], "O": [[7.982, 5.352, 3.931], [6.126, 1.4, 8.62], [2.639, 0.045, 10.099], [2.811, 7.94, 9.373], [3.693, 7.727, 5.732], [8.254, 4.617, 1.422], [1.357, 1.769, 4.056], [2.095, 4.267, 2.793], [8.57, 8.1, 0.324], [3.625, 3.121, 4.854], [4.995, 0.903, 4.817], [4.591, 2.744, 7.107], [9.74, 8.513, 5.506], [1.479, 7.758, 4.142], [8.387, 4.934, 9.666], [7.05, 2.314, 6.417], [6.023, 3.571, 4.027], [8.638, 7.757, 3.006], [2.71, 10.122, 4.224], [5.493, 4.81, 1.681], [5.634, 8.667, 3.799], [7.689, 1.526, 3.905], [2.199, 5.87, 7.702], [4.832, 0.272, 2.404], [0.392, 5.196, 0.657], [3.494, 8.832, 1.606], [2.105, 0.988, 7.742], [3.412, 6.541, 2.737], [6.874, 2.115, 1.561], [5.318, 9.395, 10.476], [10.3, 9.985, 3.302], [0.483, 7.897, 1.569], [7.582, 10.153, 2.014], [7.457, 7.259, 5.398], [9.944, 10.473, 0.726], [10.67, 5.478, 3.513], [0.052, 4.411, 8.877], [2.236, 0.661, 1.709], [5.585, 6.631, 9.715], [8.454, 2.23, 10.063], [9.546, 3.11, 4.577], [6.205, 8.652, 7.174], [8.38, 10.089, 7.809], [7.751, 4.795, 7.238], [6.239, 7.332, 1.377], [0.524, 2.108, 10.233], [4.787, 5.35, 7.124], [2.484, 5.277, 5.117], [7.677, 10.242, 10.145], [4.084, 2.79, 2.315], [0.457, 10.059, 9.25], [4.489, 1.579, 0.009], [1.428, 8.864, 6.67], [9.282, 2.408, 7.595], [6.023, 3.755, 10.017], [5.266, 6.03, 4.418], [10.56, 0.613, 6.106], [1.204, 3.408, 6.402], [10.644, 7.19, 9.174], [10.461, 6.03, 6.244], [2.736, 5.979, 0.39], [9.463, 2.366, 1.725], [8.529, 7.611, 7.978], [7.632, 10.262, 5.348], [4.239, 10.345, 8.095], [2.604, 3.33, 8.672]], "Ti": [[8.406, 1.162, 0.836], [6.995, 9.009, 0.723], [8.124, 8.811, 6.414], [5.503, 2.535, 5.441], [9.774, 8.889, 1.976], [5.354, 2.89, 0.962], [0.967, 0.518, 0.214], [3.798, 10.558, 0.951]], "Zr": [[9.42, 8.987, 9.303], [4.123, 7.422, 0.132], [7.403, 3.089, 8.348], [0.898, 3.688, 4.407], [3.902, 1.671, 8.688], [0.642, 2.386, 8.003], [8.002, 3.449, 3.158], [0.727, 9.943, 4.921], [6.232, 10.124, 8.587], [8.806, 1.466, 5.707], [5.488, 6.915, 6.308], [6.707, 6.858, 3.326], [2.308, 9.62, 8.306]]}}, "run_times": ["melt and quench on the learned potential PET-MAD-S 1.6 (with VASP's single points, to correct its pressure), 6 runs (99 to 102 atoms): 7,710 to 10,504 s each on 4 vCPUs (AMD EPYC).", "r²SCAN+rVV10 relaxation in VASP, 6 runs (99 to 102 atoms): 421 to 2,692 s each on 16 vCPUs (AMD EPYC, Intel Xeon).", "r²SCAN response to a field in VASP, 4 runs (99 to 102 atoms): 1,242 to 2,756 s each on 16 vCPUs (AMD EPYC, Intel Xeon).", "r²SCAN+rVV10 force constants in VASP, 4 runs (99 to 102 atoms): 619 to 1,038 s each on 16 vCPUs (AMD EPYC, Intel Xeon).", "r²SCAN+rVV10 elastic constants in VASP, 6 runs (99 to 102 atoms): 1,069 to 2,001 s each on 16 vCPUs (AMD EPYC, Intel Xeon).", "HSE06 levels in VASP, 4 runs (99 to 102 atoms): 173 to 377 s each on 16 vCPUs (AMD EPYC, Intel Xeon).", "r²SCAN optical spectrum in VASP, 4 runs (99 to 102 atoms): 837 to 1,897 s each on 16 vCPUs (AMD EPYC, Intel Xeon)."]}